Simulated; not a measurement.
{"formula": "BaB2Se4", "space_group": "Cccm", "property": "point defect", "of": {"defect": "Be on B's site"}, "method": {"name": "r²SCAN+rVV10 supercell at one k-point, searched from several starting structures in PBEsol, corrected for its size, and set against HSE06's band edges", "program": "VASP 6.6.1, with our DFT code for the band edges and the permittivity, and pydefect 0.10.1 for the correction", "known_error": "Twenty-four acceptors' levels were 0.26 eV from measured ones on average, and mostly too deep, and localised holes were up to 0.8 eV too deep; formation energies were 0.5 eV off for Schottky and Frenkel pairs, nearly all in halides, and a like calculation of neutral oxygen vacancies was 0.8 eV off."}, "notes": ["Charges from +1 to −1 were calculated, in a supercell of 56 atoms whose images lie 11.1 Å apart. There, at one mean-value k-point, away from Γ, VASP relaxed eight defect structures with PBEsol, and then, with r²SCAN+rVV10, the best at each charge that the defect held. A relaxation stops, often at its first step in the second functional, once it is predicted to gain under 4 meV more in the first or 8 meV in the second, and that gain is counted. One that runs out of steps may have up to 50 meV left. The size correction (after Kumagai and Oba) uses a static permittivity of 7.5 to 9.9 by axis.", "The remaining notes are on the crystal's structure and ground state.", "The crystal lies 16 meV per atom above another structure of this formula, one built by analogy with a form of BaB₂S₄, in space group Cc.", "The gap in r²SCAN+rVV10 is typically 20 to 30% too narrow, by our tests."], "caution": "Some of these results are doubtful; see the notes after them.", "structure": {"cell": {"a": 5.542, "b": 11.079, "c": 11.089}, "sites": [["Ba", "4a", 0, 0, 0.25], ["B", "8l", 0.0002, 0.2517, 0], ["Se", "8k", 0.25, 0.25, 0.1393], ["Se", "8l", 0.2495, 0.8894, 0]], "relaxed_in": "r²SCAN+rVV10", "starting_structure": "a calculated one, made by putting other elements into a structure from the Materials Project or the Crystallography Open Database and relaxing it with the learned potential PET-OMat"}, "values": {"host_band_gap_eV": 2.54, "stable_charges": [0, -1], "further_charges_may_be_stable": true, "transition_levels": [{"charges": "0/-1", "above_valence_band_eV": 0.54, "below_conduction_band_eV": 2.0, "kind": "hole localised at the defect"}], "formation_energy_with_fermi_level_at_valence_band_top_eV": {"0": 0.94, "-1": 1.49}, "formation_energy_with_fermi_level_in_mid_gap_eV": 0.22, "growth_for_these_energies": {"favours_the_defect": "most", "chemical_potentials_from_elements_at_0_K_eV": {"Be": -1.76, "B": -0.35}, "in_equilibrium_with": ["the phases into which the crystal would decompose, in its place", "solid BSe from our own calculations", "solid BeSe from the Materials Project"]}, "unpaired_electrons": {"0": 1, "-1": 0}}, "ground_state": {"method": "r²SCAN+rVV10", "program": "our DFT code", "energy_above_hull_meV_per_atom": 16, "magnetic_order": "none"}, "notes_on_the_results": {"notes": ["Aligned by the mean electrostatic potential, HSE06's valence-band top lies 0.30 eV below r²SCAN+rVV10's, and its conduction-band bottom 0.36 eV above r²SCAN+rVV10's, whose gap is 1.87 eV with the supercell's settings. Unless it is said below, a deep level stays put while those edges move, so its depth changes by that edge's shift.", "At the level (0/−1) the hole is localised on a pair of Se that were 3.79 Å apart. Its energy is taken from the orbital that it empties, in the distorted cell with that orbital filled, since r²SCAN would spread it out, and moves with the valence-band top from r²SCAN to HSE06. In our tests holes that spread this far over their neighbours came out 0.2 to 0.3 eV too deep in a cell of the usual size. It isn't known whether the defect can turn positive, since no starting structure put a second hole into the first one's distortion.", "At a charge of −1, it has 4 Se at 2.21 to 2.27 Å, where B had 4 Se at 2.07 Å. At a charge of 0 the defect has the localised hole. It is shared by two Se, which close from 3.79 to 3.53 Å and hold 35% and 24% of its orbital.", "These energies put the crystal 13 meV per atom above its competing phases of other formulas, which is within the functional's error, so it is taken as level with them, which narrows the chemical potentials' range or fixes them.", "The following capture's numbers are only for information, and aren't settled, since the carrier is loosely trapped, and in GaN such a one's emission came out 0.8 eV too low. At a charge of 0 the defect can capture an electron from the conduction-band bottom, which frees 2.00 eV. The atoms then move, by 3.2 amu^½ Å in mass-weighted distance, and give 0.38 eV to phonons, so the emission peaks at 1.61 eV. Of that relaxation, 0.12 eV is the correction for the cell's size, mostly for the ions' polarisation beyond it. The motion and its forces are only those within the cell. By the forces that set off that motion, the phonons' mean energy is 37 meV, and so the Huang–Rhys factor is 10. That makes the band 0.28 eV wide at half its height in the cold, and 0.36 eV at 300 K. The two states' parabolas cross 1.7 eV up, which is the classical barrier to capture without light. Any error in HSE06's gap passes into these energies.", "With the Fermi level less than 1.05 eV below the conduction-band bottom its energy is below zero, so it would form until it had pushed the Fermi level back.", "Only the nearest neighbours are listed, so longer bonds may be left out. HSE06 often makes so wide a gap too narrow, by a few tenths of an eV or, in the widest, by over 2 eV, so levels may lie further from one edge or both than is given, and one just inside the true gap may be missed. The edges' error also passes into the formation energies of charged states, and of those with a shallow or localised carrier."]}, "run_times": {"this_property": ["Our DFT code, r²SCAN single point, 2 runs (14 atoms): 9 s (24 k-points) and 20 s (144 k-points) on 4 vCPUs (AMD EPYC).", "Our DFT code, r²SCAN single point with band energies (14 atoms, 24 k-points, bands at 56 k-points): 12 s on 16 vCPUs (AMD EPYC).", "Our DFT code, r²SCAN single point with band energies, 2 runs (14 atoms): 12 s (81 k-points, bands at 4 k-points) and 13 s (24 k-points, bands at 8 k-points) on 4 vCPUs.", "Our DFT code, HSE06 single point with band energies (14 atoms, 24 k-points, bands at 1 k-point): 96 s on 16 vCPUs (Intel Xeon).", "Our DFT code, r²SCAN DFPT Γ-point phonons, permittivity and Born charges with their ground state (14 atoms, 48 k-points, further k-points of its own for the field's response): 2.6 min on 16 vCPUs (Intel Xeon).", "pydefect, finite-size charge corrections, 17 runs: 2 to 3 s each on 4 vCPUs (AMD EPYC), summing to 40 s.", "Its runs, timed or not, include those on the perfect crystal, and any on an element, but not those behind its hull of competing phases."]}}